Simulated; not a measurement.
{"material": "amorphous Ge₅₀Ta₅₀ oxide", "family": "optical oxide films and glasses", "design": {"base": "Ta", "second": "Ge", "second_percent": 50, "third": null, "third_percent": 0, "fourth": null, "fourth_percent": 0}, "nominal_atomic_percent": {"Ge": 15.38, "O": 69.23, "Ta": 15.38}, "method": "One cell of this glass, which learned potentials quenched from the melt and DFT then relaxed. One cell's values scatter about the glass's. Springs kept the hot anions from pairing. So fast a quench leaves more disorder than a real glass has, and the composition may really crystallise or unmix. VASP then calculated the cells in r²SCAN+rVV10 at one k-point, without spin. A cell counts as relaxed if no force is over 0.15 eV/Å. A learned potential proposes how the ions follow a strain or a field, and directions in which it slides are pinned. That can leave one cell's modulus a fifth too high. The moduli are Voigt's averages, an upper bound. Neighbours are counted within 1.32 times the cation's usual distance to its three nearest anions, and their means are over the cations. The mean bond length averages each kind of bond's median. The formation energy is from the elements' crystals and molecules, whose runs had their own cutoff and k-meshes, with no correction. The electrons' responses are plain r²SCAN's. The spectrum is of independent electrons on a finer mesh, with the empty bands raised by HSE06's shift. Tauc's line is fitted where α is 30,000 to 200,000 per cm, and no gap is given where it ends well below the cells' lowest transitions. The index is at 633 nm, from ε∞ in a finite field, with that spectrum's dispersion.", "check_against_measurements": {"summary": "Against measurements on dense films and bulk glasses of oxides and oxynitrides, this method's mean error, and its root-mean-square error in a change, were: density 1% low and 5% (45 cases); Young's modulus 18% low and 21% (29 cases); index 1% high and 3% (34 cases); dielectric constant κ 3% low and 37% (76 cases); Tauc gap 13% low and 23% (31 cases, and 1 with no value). Over amorphous materials of all sorts, they were 1% high and 2% for 50 bond lengths, and 1% high and 13% for 53 coordination numbers. No formation energy or thermal conductivity was compared.", "properties": {"density": {"bar": "met", "least_change_taken_as_resolved": "12%"}, "Young's modulus": {"bar": "missed, with an error in a change of 21% (23% among films), against a bar of 11% and 64% for predicting no change", "least_change_taken_as_resolved": "26%"}, "refractive index": {"bar": "missed, with an error in a change of 4.1% among films, against a bar of 3.5% and 19% for predicting no change", "least_change_taken_as_resolved": "7%"}, "dielectric constant κ": {"bar": "missed, with an error in a change of 37% (45% among films), against a bar of 15% and 90% for predicting no change", "least_change_taken_as_resolved": "57%"}, "Tauc gap": {"bar": "missed, with an error in a change of 23%, against a bar of 9% and 39% for predicting no change", "least_change_taken_as_resolved": "26%"}, "mean bond length": {"bar": "missed, with an error in a change of 2.7% among films, against a bar of 2% and 22% for predicting no change", "least_change_taken_as_resolved": "4%"}, "mean coordination number": {"bar": "missed, with an error in a change of 13% (15% among films), against a bar of 10% and 69% for predicting no change", "least_change_taken_as_resolved": "17%"}}}, "atoms_in_the_cell": {"Ge": 16, "O": 72, "Ta": 16}, "density_g_per_cm3": 5.902, "youngs_modulus_gpa": 79.683, "mean_coordination": 4.938, "mean_bond_length_angstrom": 1.874, "formation_energy_ev_per_atom": -2.429, "static_dielectric_constant": 12.162, "refractive_index": 1.918, "tauc_gap_ev": 5.034, "bulk_modulus_gpa": 51.642, "shear_modulus_gpa": 32.057, "electronic_dielectric_constant": 3.56, "hse06_gap_between_levels_at_gamma_ev": 5.003, "failures": [], "structure_from_the_learned_potential": {"cubic_cell_side_angstrom": 11.395, "positions_angstrom": {"Ge": [[10.054, 4.351, 4.782], [8.812, 2.797, 0.495], [7.23, 4.43, 3.647], [1.537, 3.025, 4.043], [2.861, 5.723, 5.849], [1.23, 10.349, 1.196], [0.459, 7.116, 4.26], [10.843, 10.771, 8.529], [2.544, 7.848, 8.054], [11.15, 7.578, 1.17], [11.131, 4.777, 0.041], [3.63, 10.62, 6.446], [8.259, 8.064, 2.884], [6.361, 9.875, 1.318], [3.956, 6.185, 10.191], [8.485, 1.482, 9.017]], "O": [[7.173, 0.215, 8.627], [11.213, 11.176, 1.758], [3.153, 9.068, 7.001], [0.126, 3.957, 9.939], [6.281, 8.885, 8.759], [11.128, 3.011, 4.362], [1.062, 10.937, 9.164], [5.183, 8.25, 4.422], [10.707, 5.751, 7.994], [3.738, 4.64, 9.471], [8.959, 4.359, 3.436], [8.944, 3.388, 8.773], [7.15, 8.351, 1.56], [6.246, 5.017, 2.329], [3.066, 7.614, 9.706], [4.112, 3.044, 7.443], [6.061, 10.255, 11.063], [3.342, 6.08, 0.423], [6.391, 2.361, 6.159], [5.312, 1.471, 1.988], [9.708, 8.216, 6.577], [9.399, 4.006, 6.374], [8.659, 9.35, 3.946], [10.993, 10.595, 6.821], [9.415, 4.429, 0.223], [5.684, 6.553, 10.071], [5.307, 10.962, 7.072], [10.086, 0.791, 9.181], [4.674, 1.005, 9.75], [2.538, 2.156, 9.236], [2.263, 11.317, 0.141], [0.48, 8.959, 0.413], [6.288, 2.927, 3.702], [7.509, 6.823, 3.892], [6.98, 5.247, 7.926], [7.465, 2.793, 1.578], [11.111, 6.525, 11.174], [1.957, 7.092, 5.156], [8.392, 1.713, 7.2], [3.342, 6.451, 7.379], [8.358, 10.681, 6.171], [9.664, 7.45, 2.045], [3.776, 10.177, 9.299], [4.795, 9.741, 2.087], [1.964, 4.705, 3.825], [10.22, 2.147, 1.274], [8.86, 1.49, 3.442], [8.074, 1.763, 10.689], [6.477, 0.282, 4.589], [0.43, 2.66, 7.491], [6.453, 7.416, 6.751], [6.405, 2.937, 8.671], [0.805, 6.877, 2.485], [11.254, 8.706, 4.436], [2.769, 0.51, 7.288], [0.812, 7.943, 8.049], [1.044, 4.598, 1.183], [8.607, 7.159, 9.091], [7.41, 11.105, 1.891], [1.972, 4.353, 6.443], [1.218, 1.868, 2.778], [3.532, 10.362, 4.733], [2.122, 9.673, 2.516], [7.026, 4.875, 5.392], [10.802, 5.902, 4.912], [10.13, 9.32, 9.186], [4.452, 5.626, 5.095], [3.702, 4.025, 2.112], [5.242, 3.369, 11.19], [2.396, 2.079, 5.223], [10.695, 11.385, 4.349], [3.344, 7.147, 2.828]], "Ta": [[2.367, 2.517, 7.095], [9.987, 9.927, 5.295], [10.318, 7.688, 8.182], [2.554, 5.535, 2.027], [6.837, 7.002, 8.639], [5.407, 3.311, 1.645], [5.661, 10.544, 9.289], [7.05, 1.199, 3.034], [10.68, 3.928, 8.257], [4.669, 2.933, 9.345], [2.668, 0.279, 9.701], [6.961, 0.483, 6.43], [3.692, 8.988, 3.358], [10.774, 1.24, 2.867], [7.468, 3.606, 7.068], [5.998, 6.742, 5.125]]}}, "structure_relaxed_by_dft": {"cubic_cell_side_angstrom": 11.359, "positions_angstrom": {"Ge": [[10.023, 4.339, 4.732], [8.772, 2.803, 0.504], [7.207, 4.506, 3.579], [1.583, 3.006, 4.003], [2.866, 5.71, 5.845], [1.218, 10.344, 1.202], [0.469, 7.098, 4.246], [10.75, 10.767, 8.519], [2.566, 7.842, 8.052], [11.134, 7.551, 1.149], [11.08, 4.751, 0.039], [3.607, 10.596, 6.422], [8.249, 8.014, 2.846], [6.387, 9.89, 1.31], [3.954, 6.137, 10.168], [8.361, 1.535, 8.985]], "O": [[7.142, 0.182, 8.587], [11.154, 11.156, 1.756], [3.154, 9.024, 6.937], [0.093, 3.895, 9.913], [6.227, 8.801, 8.773], [11.121, 3.01, 4.316], [1.003, 10.95, 9.164], [5.191, 8.254, 4.432], [10.734, 5.714, 7.948], [3.715, 4.606, 9.421], [8.94, 4.362, 3.372], [8.887, 3.408, 8.731], [7.179, 8.355, 1.501], [6.184, 5.028, 2.251], [3.069, 7.581, 9.711], [4.152, 3.03, 7.409], [6.046, 10.27, 11.029], [3.347, 6.031, 0.442], [6.35, 2.359, 6.095], [5.287, 1.448, 2.002], [9.714, 8.174, 6.556], [9.37, 3.97, 6.329], [8.611, 9.275, 3.954], [10.946, 10.573, 6.809], [9.351, 4.447, 0.221], [5.685, 6.485, 10.085], [5.278, 10.912, 7.067], [9.981, 0.829, 9.134], [4.651, 0.975, 9.703], [2.553, 2.179, 9.205], [2.258, 11.311, 0.153], [0.482, 8.947, 0.406], [6.248, 2.985, 3.67], [7.463, 6.745, 3.816], [6.812, 5.17, 7.897], [7.426, 2.796, 1.584], [11.089, 6.505, 11.102], [1.946, 7.081, 5.178], [8.354, 1.702, 7.143], [3.387, 6.453, 7.366], [8.314, 10.614, 6.141], [9.668, 7.363, 2.06], [3.723, 10.117, 9.262], [4.822, 9.716, 2.077], [1.972, 4.715, 3.867], [10.197, 2.184, 1.286], [8.83, 1.538, 3.489], [8.033, 1.754, 10.686], [6.411, 0.277, 4.569], [0.433, 2.609, 7.458], [6.521, 7.4, 6.737], [6.447, 2.81, 8.652], [0.835, 6.859, 2.472], [11.237, 8.698, 4.393], [2.75, 0.506, 7.295], [0.834, 7.95, 8.057], [1.019, 4.585, 1.203], [8.603, 7.049, 9.058], [7.433, 11.115, 1.904], [1.969, 4.359, 6.49], [1.244, 1.837, 2.754], [3.526, 10.371, 4.704], [2.128, 9.646, 2.502], [7.035, 4.874, 5.362], [10.749, 5.899, 4.887], [10.068, 9.286, 9.168], [4.461, 5.596, 5.089], [3.632, 3.947, 2.135], [5.225, 3.354, 11.142], [2.439, 2.091, 5.209], [10.647, 11.356, 4.345], [3.351, 7.125, 2.848]], "Ta": [[2.379, 2.526, 7.088], [9.957, 9.878, 5.289], [10.309, 7.647, 8.175], [2.544, 5.526, 2.043], [6.82, 6.935, 8.63], [5.355, 3.298, 1.65], [5.622, 10.487, 9.244], [7.018, 1.239, 3.054], [10.642, 3.886, 8.206], [4.676, 2.902, 9.312], [2.64, 0.283, 9.667], [6.933, 0.47, 6.404], [3.703, 8.978, 3.347], [10.73, 1.261, 2.886], [7.427, 3.597, 7.001], [5.991, 6.733, 5.129]]}}, "run_times": ["melt and quench on the learned potential PET-MAD-S 1.6 (with VASP's single points, to correct its pressure), 6 runs (104 atoms): 7,595 to 14,475 s each on 4 vCPUs (AMD EPYC, Intel Xeon).", "r²SCAN+rVV10 relaxation in VASP, 6 runs (104 atoms): 1,146 to 3,956 s each on 16 vCPUs (AMD EPYC, Intel Xeon).", "r²SCAN response to a field in VASP, 4 runs (104 atoms): 1,537 to 3,953 s each on 16 vCPUs (AMD EPYC, Intel Xeon).", "r²SCAN response to a field in VASP (again, by damped steps, as the Born charges had missed their sum rule) (104 atoms): 3,497 s on 16 vCPUs (AMD EPYC).", "r²SCAN+rVV10 force constants in VASP, 4 runs (104 atoms): 875 to 1,593 s each on 16 vCPUs (AMD EPYC).", "r²SCAN+rVV10 elastic constants in VASP, 5 runs (104 atoms): 1,639 to 2,736 s each on 16 vCPUs (AMD EPYC).", "HSE06 levels in VASP, 4 runs (104 atoms): 273 to 478 s each on 16 vCPUs (AMD EPYC, Intel Xeon).", "r²SCAN optical spectrum in VASP, 4 runs (104 atoms): 564 to 1,170 s each on 16 vCPUs (AMD EPYC, Intel Xeon).", "r²SCAN+rVV10 elastic constants in VASP, with no result: 1,988 s on 16 vCPUs (AMD EPYC)."]}